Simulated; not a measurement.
{"formula": "BaAg2SiSe2S2", "space_group": "C2", "property": "infrared spectrum", "method": {"name": "r²SCAN+rVV10, from the harmonic vibrations at Γ and the Born charges, with the response to a field in r²SCAN", "program": "dft", "known_error": "In our tests of r²SCAN on 200 measured infrared and Raman lines of 41 crystals, half of the frequencies were within 1.6% and nine in ten within 7%, soft ones worst, but no intensity was compared with a measurement."}, "notes": ["By symmetry, the optical modes are 9A + 12B, seen in both Raman and infrared spectra.", "Only a few kinds of bond are examined in naming a mode's motion, so it may also stretch others.", "The lines are at their harmonic, transverse frequencies. Stability away from Γ wasn't calculated. Intensities are areas, averaged over directions and for a mole of the formula as it's written. A relative one has the largest as 100. Brackets give the direction of the field that is absorbed. Only the main shares of the kinetic energy are given.", "The remaining notes are on the crystal's structure and ground state.", "r²SCAN+rVV10 puts Cu's and Ag's filled d levels too high, so such a compound's gap is typically 0.6 to 1.1 eV too narrow, and can close."], "structure": {"cell": {"a": 9.661, "b": 8.041, "c": 6.851, "beta": 133.25}, "sites": [["Ag", "2a", 0, 0, 0], ["Ag", "2a", 0, 0.3857, 0], ["Ba", "2b", 0, 0.6792, 0.5], ["Si", "2b", 0, 0.1685, 0.5], ["Se", "4c", 0.1927, 0.3303, 0.8757], ["S", "4c", 0.18, 0.0226, 0.4933]], "relaxed_in": "r²SCAN+rVV10", "starting_structure": "a calculated one from the Open Quantum Materials Database"}, "values": {"infrared_active_lines": 21, "strongest_line_cm-1": 518, "its_intensity_km_per_mol": 576, "total_intensity_km_per_mol": 2162, "highest_polar_longitudinal_frequency_cm-1": 541, "lines": [{"frequency_cm-1": 38, "symmetry": "B (⊥ b)", "relative_intensity": 1, "raman_active": true, "kinetic_energy": "Ag 58%, Ba 22%, Se 18%"}, {"frequency_cm-1": 46, "symmetry": "A (∥ b)", "relative_intensity": 0, "raman_active": true, "kinetic_energy": "Ag 99%"}, {"frequency_cm-1": 47, "symmetry": "B (⊥ b)", "relative_intensity": 2, "raman_active": true, "kinetic_energy": "Ba 41%, Ag 35%"}, {"frequency_cm-1": 51, "symmetry": "A (∥ b)", "relative_intensity": 1, "raman_active": true, "kinetic_energy": "Ag 63%, Ba 21%"}, {"frequency_cm-1": 58, "symmetry": "B (⊥ b)", "relative_intensity": 1, "raman_active": true, "kinetic_energy": "Ag 52%, Ba 20%, Se 19%"}, {"frequency_cm-1": 80, "symmetry": "B (⊥ b)", "relative_intensity": 14, "raman_active": true, "kinetic_energy": "Ag 70%"}, {"frequency_cm-1": 107, "symmetry": "B (⊥ b)", "relative_intensity": 11, "raman_active": true, "kinetic_energy": "Ag 34%, Se 28%"}, {"frequency_cm-1": 112, "symmetry": "A (∥ b)", "relative_intensity": 22, "raman_active": true, "kinetic_energy": "Ba 54%, Se 34%"}, {"frequency_cm-1": 120, "symmetry": "B (⊥ b)", "relative_intensity": 11, "raman_active": true, "kinetic_energy": "Se 56%, Ba 36%"}, {"frequency_cm-1": 141, "symmetry": "A (∥ b)", "relative_intensity": 0, "raman_active": true, "kinetic_energy": "Se 73%, S 22%"}, {"frequency_cm-1": 148, "symmetry": "B (⊥ b)", "relative_intensity": 13, "raman_active": true, "kinetic_energy": "S 58%, Se 15%"}, {"frequency_cm-1": 161, "symmetry": "A (∥ b)", "relative_intensity": 0, "raman_active": true, "kinetic_energy": "Se 91%"}, {"frequency_cm-1": 177, "symmetry": "B (⊥ b)", "relative_intensity": 1, "raman_active": true, "kinetic_energy": "Ag 37%, S 37%, Se 15%"}, {"frequency_cm-1": 207, "symmetry": "A (∥ b)", "relative_intensity": 4, "raman_active": true, "kinetic_energy": "S 81%, Se 16%"}, {"frequency_cm-1": 218, "symmetry": "A (∥ b)", "relative_intensity": 9, "raman_active": true, "kinetic_energy": "S 76%, Se 23%"}, {"frequency_cm-1": 219, "symmetry": "B (⊥ b)", "relative_intensity": 8, "raman_active": true, "kinetic_energy": "Se 42%, S 30%, Ag 17%"}, {"frequency_cm-1": 250, "symmetry": "B (⊥ b)", "relative_intensity": 19, "raman_active": true, "kinetic_energy": "S 73%"}, {"frequency_cm-1": 308, "symmetry": "A (∥ b)", "relative_intensity": 7, "raman_active": true, "kinetic_energy": "S 53%, Si 24%, Se 23%"}, {"frequency_cm-1": 405, "symmetry": "B (⊥ b)", "relative_intensity": 72, "raman_active": true, "kinetic_energy": "Si 82%, Se 17%"}, {"frequency_cm-1": 469, "symmetry": "A (∥ b)", "relative_intensity": 78, "raman_active": true, "kinetic_energy": "Si 58%, S 40%", "motion": "stretches Si–S"}, {"frequency_cm-1": 518, "symmetry": "B (⊥ b)", "relative_intensity": 100, "raman_active": true, "kinetic_energy": "Si 61%, S 39%", "motion": "stretches Si–S"}]}, "ground_state": {"method": "r²SCAN+rVV10", "program": "dft", "energy_above_hull_meV_per_atom": 12, "magnetic_order": "none"}, "notes_on_the_results": {"notes": ["The Born charges, as means over directions and each element's atoms, are 1.09 for Ag, 2.79 for Ba, 2.80 for Si, −1.81 for Se and −2.07 for S. A line's dipole needn't follow from the mean Born charges, since their principal values run from 0.51 to 1.50 for Ag, from −2.46 to −1.28 for Se and from −2.86 to −1.53 for S."]}, "run_times": {"this_property": ["r²SCAN+rVV10 finite-difference Γ-point phonons with their ground state (8 atoms, 5×5×5 k-mesh): 95 s on 16 vCPUs (AMD EPYC).", "r²SCAN DFPT permittivity and Born charges with their ground state (8 atoms, 5×5×5 k-mesh, further k-points of its own for the field's response): 38 s on 16 vCPUs (AMD EPYC).", "Together these used 35 vCPU-minutes."]}}